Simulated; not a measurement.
{"property": "core-level binding energies and their shifts (XPS)", "surface": "bare InP(110)", "species": "SiMe3Cl (chlorotrimethylsilane), adsorbed whole. Its Cl is bonded to 1 In of the surface.", "structure_from": "r²SCAN+rVV10 in our DFT code relaxed it, after a search with a learned potential. It's the lowest structure found in which the adsorbate stays whole, and its reactions, which may lead lower, weren't searched for. In that functional it lies at -0.68 eV from the clean slab and the free adsorbate.", "series": ["Core levels after adsorption of trimethylsilyl compounds, Me3SiX, on bare InP(110), changing the group X", "Core levels after adsorption of the methylchlorosilanes on bare InP(110), changing the number of Cl", "Core levels after adsorption of SiMe3Cl on the bare (110) faces of zinc-blende semiconductors, changing the compound"], "slab": "The slab was cut from the bulk crystal, with 5 atomic layers and a bare, relaxed back. The lowest 2 are held. Here its cell has 30 In, 30 P, Si, 3 C, 9 H and Cl in all, on 1.47 nm², which makes 0.68 of the added species per nm².", "definition": "A binding energy is the energy that takes one electron out of that atom's core shell, with the other electrons relaxed and the nuclei held, as in the main line of an X-ray photoelectron spectrum (XPS). It counts from the clean face's vacuum level, with the substrate's own lines held where they are on the clean face, as spectra are aligned in practice. A measured spectrum counts from the sample's Fermi level, and so lies several eV lower, so it's the distances between the lines here, the substrate's included, that compare with one. A shift is this line less the other, so that a positive one is a higher binding energy. Its initial-state part is the change in the depth of the shell's Kohn–Sham level without a hole, and its final-state part is the rest, which is negative where the hole is better screened. Satellites, multiplets and vibrations are left out.", "method": "Plane-wave PAW DFT in VASP 6.6.1, in r²SCAN, HSE06 and PBEsol, all on that one structure, with a cutoff of 450 eV, real-space projectors, Gaussian smearing of 0.05 eV, a shifted 2×2 mesh, and the Coulomb kernel cut off across the vacuum. The PAW files are In_d, P_GW, Si_GW, C, H and Cl_GW. Each energy is the difference of two self-consistent total energies, with and without the hole (ΔSCF). The hole is spherical and has no spin, and the rest of the core is frozen. The runs have no spin. The electron leaves the slab. Our own classical correction turns the thin slab, with a hole in every cell, into a thick solid with one hole. It treats the hole as a charge in a layered dielectric (after Komsa and Pasquarello, Phys. Rev. Lett. 110, 095505, 2013), whose permittivity is the slab's own answer to a field in r²SCAN. With a hole the bands' fillings are held, with few or no empty bands, so VASP's warnings of too few bands and of their order are expected. The energy is minimised until a step gains under 3 meV, or for at most 16 steps (twice, if those still gain over 30), in PBEsol from the ground state's orbitals, and then in each other functional from the last one's. That aims at the state which grows out of the ground state, though where the hole pulls an empty level down, electrons can drift into it. HSE06 took one point of that mesh, plus r²SCAN's change from there to the whole mesh. Charges are Bader's, from critic2, and count the hole's own. They're only a rough guide to a shift, since a hole makes its atom's basin swell, and the border between two atoms of one element moves easily. So a species' gain of Bader electrons overstates what the hole draws from the slab, most of all where its atom is bonded to the surface. A bond here is a distance within about 0.4 Å of the sum of two covalent radii.", "scale": "The calculation gives only differences, so each functional is made to match one measured line of each element, which no shift depends on: Si 2p3/2 at 107.1 eV in SiH4 gas (our estimate from the 107.3 eV that Ozaki et al., 2016 give for Si 2p, which we take for the doublet's centre); Cl 2p3/2 at 207.39 eV in HCl gas (as given by Beach, 1985); C 1s at 290.84 eV in CH4 gas (as given by Wang and Chong, 2025); In 3d5/2 at 443.9 eV from the Fermi level in indium (as given by the X-Ray Data Booklet), with HSE06 made to match r²SCAN on InMe3 gas instead; P 2p3/2 at 137.04 eV in PH3 gas (our estimate from the 136.87 eV of Perry et al., 1974, on a later calibration). ", "known_errors": "Our lab check was on bare and ended faces of Si, Ge, diamond and SiC, small organic molecules on Si and Ge, and bare III–V faces. r²SCAN missed 31 measured shifts between two lines of one element in one sample by 0.12 eV on average, or 25% of their mean size (HSE06 by 0.12 eV and PBEsol by 0.14 eV), and by 0.6 at most, and had the right sign in 24 of the 25 of 0.2 eV or more. It missed 6 distances between lines of unlike elements by 0.17 eV on average, or 0.06% (HSE06 by 0.16 eV and PBEsol by 0.24 eV), and by 0.3 at most. In a change of those from one species or surface to another it missed by 0.23 eV, or 25% of the changes' mean size. That met our own marks. It had no case like this one, with such a species on this sort of substrate, so these values' errors may be larger. The scale of In is set in a metallic crystal, and carries over to other materials less well. On such scales r²SCAN's binding energies of gases were off from measurements by -0.1 to +0.1 eV for Sn, -1.2 to -0.3 eV for Ti, -1.1 to -0.3 eV for Cr, +0.3 to +0.4 eV for Fe and +0.2 to +0.9 eV for Co (at most 0.3%), and no other element was tested. A distance between such a line and another element's has that error too, and shifts between like compounds should be surer. On the molecules by which we chose the PAW files, r²SCAN's shifts differed on average from those of all-electron PySCF, whose whole core relaxes, by 0.18 eV for Si (7%; 6 molecules; 0.11 eV in the final-state part alone), 0.09 eV for Cl (3%; 7 molecules; 0.03 eV in the final-state part alone), 0.05 eV for C (1%; 10 molecules; 0.03 eV in the final-state part alone), 0.04 eV for In (2%; 3 molecules; 0.08 eV in the final-state part alone) and 0.25 eV for P (7%; 6 molecules; 0.10 eV in the final-state part alone). In tests on a few insulators and semiconductors, a line moved by 0.03 eV on average and 0.16 at most with the holes twice as far apart, at the same coverage (21 holes, in PBEsol); by 0.03 eV on average and 0.10 at most with a thicker slab (9 holes, in PBEsol); by 0.01 eV on average and 0.08 at most with a finer k-mesh (15 holes, in PBEsol); by 0.03 eV on average and 0.13 at most with a cutoff of 600 eV and exact projectors (9 holes, in r²SCAN). Between our thin slabs of one compound, the distance of the substrate's own lines from each other varies by up to about 0.4 eV (0.7 in SrTiO₃). No shift of a surface species from a free molecule was checked against measurements, and such a one also has the error of the face's vacuum level. The lines are for this coverage, and include the field of the species in the other cells. In three PBEsol tests outside metals, a quarter of the coverage moved a line by 0.14 to 0.37 eV, or 14 to 27% of the species' change to the vacuum level. A line also depends on its structure: bonds 0.02 Å shorter moved one molecule's Hf 4f by 0.22 eV.", "substrate": {"about": "Its own lines are of a hole on one atom near the clean slab's middle, which is only 4 Å under its outermost atoms, moved by their initial-state shifts to the mean of that element's atoms there.", "binding_energy_eV": {"In 3d5/2": {"r²SCAN": 449.21, "HSE06": 449.18, "PBEsol": 449.12}, "P 2p3/2": {"r²SCAN": 133.32, "HSE06": 133.34, "PBEsol": 133.51}}, "electronic_permittivity_in_the_slab's_middle_in_r²SCAN": 10.0, "change_of_the_vacuum_level_from_the_clean_face's_in_r²SCAN_eV": -0.76}, "lines": [{"line": "Si 2p3/2", "atom": "Si1", "which_is": "Si in SiMe3Cl, bonded to 3 C and Cl", "atoms_like_it_with_itself": 1, "bond_lengths_ang": {"C": [1.85, 1.85, 1.86], "Cl": [2.13]}, "height_over_the_clean_face's_outermost_heavy_atom_ang": 3.1, "binding_energy_eV": {"r²SCAN": 106.64, "HSE06": 106.66, "PBEsol": 106.54}, "shifts": [{"from": "free SiMe3Cl's Si bonded to 3 C and Cl", "eV": {"r²SCAN": -0.28, "HSE06": -0.29, "PBEsol": -0.36}, "initial-state_part_in_r²SCAN_eV": 1.06, "final-state_part_in_r²SCAN_eV": -1.34}], "in_r²SCAN": {"bader_charge_without_and_with_the_hole_e": [2.79, 1.84], "species'_gain_of_bader_electrons_with_the_hole": 0.14, "correction_for_the_hole's_images_already_included_eV": 2.64}}, {"line": "Cl 2p3/2", "atom": "Cl2", "which_is": "Cl in SiMe3Cl, bonded to Si, and to In of the surface", "atoms_like_it_with_itself": 1, "bond_lengths_ang": {"Si": [2.13], "surface In": [2.82]}, "height_over_the_clean_face's_outermost_heavy_atom_ang": 1.6, "binding_energy_eV": {"r²SCAN": 204.91, "HSE06": 204.86, "PBEsol": 204.83}, "shifts": [{"from": "free SiMe3Cl's Cl bonded to Si", "eV": {"r²SCAN": -0.41, "HSE06": -0.44, "PBEsol": -0.49}, "initial-state_part_in_r²SCAN_eV": 1.45, "final-state_part_in_r²SCAN_eV": -1.86}], "in_r²SCAN": {"bader_charge_without_and_with_the_hole_e": [-0.76, -0.04], "species'_gain_of_bader_electrons_with_the_hole": 0.15, "correction_for_the_hole's_images_already_included_eV": 2.43}}, {"line": "C 1s", "atom": "C3", "which_is": "C in SiMe3Cl, bonded to 3 H and Si", "atoms_like_it_with_itself": 3, "bond_lengths_ang": {"H": [1.09, 1.09, 1.09], "Si": [1.85]}, "height_over_the_clean_face's_outermost_heavy_atom_ang": 4.2, "binding_energy_eV": {"r²SCAN": 289.88, "HSE06": 289.89, "PBEsol": 289.87}, "shifts": [{"from": "free SiMe3Cl's C bonded to 3 H and Si", "eV": {"r²SCAN": -0.26, "HSE06": -0.28, "PBEsol": -0.32}, "initial-state_part_in_r²SCAN_eV": 0.84, "final-state_part_in_r²SCAN_eV": -1.1}], "in_r²SCAN": {"bader_charge_without_and_with_the_hole_e": [-0.68, -1.4], "species'_gain_of_bader_electrons_with_the_hole": 0.09, "range_of_the_like_atoms'_initial-state_shifts_from_this_one_eV": [-0.04, 0.07], "correction_for_the_hole's_images_already_included_eV": 2.82}}, {"line": "In 3d5/2", "atom": "In4", "which_is": "surface In bonded to 3 P, and to Cl of the species", "atoms_like_it_with_itself": 1, "bond_lengths_ang": {"P": [2.52, 2.52, 2.54], "species Cl": [2.82]}, "height_over_the_clean_face's_outermost_heavy_atom_ang": -0.5, "binding_energy_eV": {"r²SCAN": 449.46, "HSE06": 449.44, "PBEsol": 449.33}, "shifts": [{"from": "the substrate's own line", "eV": {"r²SCAN": 0.25, "HSE06": 0.26, "PBEsol": 0.21}, "initial-state_part_in_r²SCAN_eV": 0.06, "final-state_part_in_r²SCAN_eV": 0.19}], "in_r²SCAN": {"bader_charge_without_and_with_the_hole_e": [0.93, 1.08], "correction_for_the_hole's_images_already_included_eV": 2.07}}], "agreement_of_the_functionals": {"shifts_whose_sign_they_agree_on": 4, "shifts_whose_sign_they_disagree_on": 0, "their_mean_span": "0.07 eV, or 22% of the shifts' mean size"}, "clean_face's_top_atoms'_binding_energies_in_r²SCAN_eV": ["In bonded to 3 P, 0.7 Å deep: 449.51"], "structure": {"about": "In Å, with z along the outward normal. The atoms with lines are numbered, and the rest of the species and the slab's nearest atoms follow.", "cell_ang": [[12.486, 0.0, 0.0], [0.0, 11.772, 0.0], [0.0, 0.0, 24.0]], "atoms": ["Si1 0.00 0.00 0.00", "Cl2 -1.58 0.00 -1.43", "C3 -0.35 1.44 1.11", "In4 -1.57 1.81 -3.59", "H 0.42 1.52 1.88", "H -0.34 2.37 0.54", "H -1.32 1.34 1.60", "C 1.63 0.19 -0.88", "H 2.44 -0.17 -0.23", "H 1.65 -0.40 -1.79", "H 1.81 1.25 -1.09", "C -0.16 -1.65 0.83", "H 0.01 -2.45 0.11", "H 0.58 -1.74 1.63", "H -1.15 -1.78 1.27", "P 0.50 3.14 -3.08", "P -3.66 3.11 -3.05", "P -1.59 -0.01 -5.35", "In 2.57 1.88 -3.72", "P 0.49 -2.83 -3.07"]}, "run_times": ["the ground state of a slab in VASP, in PBEsol and then r²SCAN, with its answer to a field (74 atoms): 756 s on 16 vCPUs (AMD EPYC).", "the ground state of a slab in VASP, in PBEsol and then r²SCAN and then HSE06 (74 atoms): 1,777 s on 16 vCPUs (Intel Xeon).", "a core hole of a slab in VASP, in PBEsol and then r²SCAN, 4 runs (74 atoms): 394 to 539 s each on 16 vCPUs (Intel Xeon).", "a core hole of a slab in VASP, in PBEsol and then r²SCAN and then HSE06, 4 runs (74 atoms): 818 to 1,329 s each on 16 vCPUs (AMD EPYC, Intel Xeon)."]}